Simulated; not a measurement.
{"material": "amorphous Sn₄₆Ga₃₈In₁₆ oxide", "family": "amorphous oxide semiconductors", "design": {"base": "Sn", "second": "Ga", "second_percent": 38, "third": "In", "third_percent": 16, "fourth": null, "fourth_percent": 0}, "nominal_atomic_percent": {"Ga": 13.92, "In": 5.86, "O": 63.37, "Sn": 16.85}, "method": "One cell of this glass, which learned potentials quenched from the melt and DFT then relaxed. One cell's values scatter about the glass's. Springs kept the hot anions from pairing. So fast a quench leaves more disorder than a real glass has, and the composition may really crystallise or unmix. VASP then calculated the cells in r²SCAN+rVV10 at one k-point, without spin. A cell counts as relaxed if no force is over 0.15 eV/Å. A learned potential proposes how the ions follow a strain or a field, and directions in which it slides are pinned. That can leave one cell's modulus a fifth too high. The moduli are Voigt's averages, an upper bound. Neighbours are counted within 1.32 times the cation's usual distance to its three nearest anions, and their means are over the cations. The mean bond length averages each kind of bond's median. The formation energy is from the elements' crystals and molecules, whose runs had their own cutoff and k-meshes, with no correction. The electrons' responses are plain r²SCAN's. The spectrum is of independent electrons on a finer mesh, with the empty bands raised by HSE06's shift. Tauc's line is fitted where α is 30,000 to 200,000 per cm, and no gap is given where it ends well below the cells' lowest transitions. The index is at 633 nm, from ε∞ in a finite field, with that spectrum's dispersion.", "check_against_measurements": {"summary": "Against measurements on dense films and bulk glasses of oxides and oxynitrides, this method's mean error, and its root-mean-square error in a change, were: density 1% low and 5% (45 cases); Young's modulus 18% low and 21% (29 cases); index 1% high and 3% (34 cases); dielectric constant κ 3% low and 37% (76 cases); Tauc gap 13% low and 23% (31 cases, and 1 with no value). Over amorphous materials of all sorts, they were 1% high and 2% for 50 bond lengths, and 1% high and 13% for 53 coordination numbers. No formation energy or thermal conductivity was compared.", "properties": {"density": {"bar": "met", "least_change_taken_as_resolved": "12%"}, "Young's modulus": {"bar": "missed, with an error in a change of 21% (23% among films), against a bar of 11% and 64% for predicting no change", "least_change_taken_as_resolved": "26%"}, "refractive index": {"bar": "missed, with an error in a change of 4.1% among films, against a bar of 3.5% and 19% for predicting no change", "least_change_taken_as_resolved": "7%"}, "dielectric constant κ": {"bar": "missed, with an error in a change of 37% (45% among films), against a bar of 15% and 90% for predicting no change", "least_change_taken_as_resolved": "57%"}, "mean bond length": {"bar": "missed, with an error in a change of 2.7% among films, against a bar of 2% and 22% for predicting no change", "least_change_taken_as_resolved": "4%"}, "mean coordination number": {"bar": "missed, with an error in a change of 13% (15% among films), against a bar of 10% and 69% for predicting no change", "least_change_taken_as_resolved": "17%"}}}, "atoms_in_the_cell": {"Ga": 14, "In": 6, "O": 64, "Sn": 17}, "density_g_per_cm3": 6.194, "youngs_modulus_gpa": 127.109, "mean_coordination": 5.27, "mean_bond_length_angstrom": 2.024, "formation_energy_ev_per_atom": -1.849, "bulk_modulus_gpa": 115.612, "shear_modulus_gpa": 48.266, "failures": [], "structure_from_the_learned_potential": {"cubic_cell_side_angstrom": 10.816, "positions_angstrom": {"Ga": [[10.653, 0.984, 8.583], [1.844, 3.674, 10.29], [1.213, 2.895, 4.082], [0.744, 3.598, 7.372], [3.113, 1.51, 8.648], [7.989, 6.19, 0.059], [9.372, 3.828, 2.255], [4.883, 7.46, 2.688], [5.227, 0.129, 7.046], [5.946, 4.53, 2.195], [8.246, 1.473, 0.183], [8.374, 0.791, 6.36], [10.519, 5.971, 8.945], [3.67, 1.467, 4.648]], "In": [[0.332, 1.019, 1.72], [6.089, 6.314, 5.448], [9.741, 8.358, 6.579], [9.3, 9.07, 10.044], [7.264, 9.225, 4.821], [1.46, 9.038, 8.861]], "O": [[10.448, 7.219, 4.675], [7.217, 4.578, 5.912], [0.114, 10.44, 9.72], [10.15, 1.204, 6.819], [3.05, 10.517, 8.958], [1.501, 9.601, 4.3], [0.286, 3.917, 5.423], [4.156, 5.402, 9.409], [5.304, 2.406, 5.055], [9.158, 5.443, 1.38], [5.716, 10.033, 8.544], [7.6, 7.704, 6.293], [3.94, 10.568, 5.739], [7.954, 7.953, 3.355], [7.161, 3.212, 2.618], [5.626, 8.742, 1.546], [2.298, 0.152, 2.014], [0.71, 7.138, 2.163], [8.872, 5.214, 9.52], [5.289, 8.206, 4.533], [2.042, 4.901, 6.968], [7.627, 7.598, 9.717], [9.063, 4.929, 3.783], [2.9, 2.676, 3.316], [1.905, 5.326, 0.305], [1.369, 2.037, 8.266], [8.784, 7.853, 1.027], [2.298, 5.39, 4.161], [5.205, 7.349, 7.196], [7.045, 2.712, 10.389], [2.591, 8.726, 0.29], [3.508, 2.983, 9.668], [6.331, 4.254, 8.492], [8.516, 9.442, 8.048], [4.637, 3.474, 1.277], [4.7, 0.757, 0.232], [10.753, 7.65, 9.612], [7.427, 10.667, 3.179], [1.995, 1.626, 5.506], [0.496, 3.956, 2.58], [10.561, 6.474, 7.134], [0.696, 9.577, 6.947], [0.605, 4.351, 9.124], [9.371, 1.917, 9.538], [2.442, 7.203, 8.776], [6.68, 0.052, 5.913], [7.398, 2.103, 7.416], [8.289, 2.05, 4.872], [6.4, 5.299, 0.527], [9.266, 10.091, 5.358], [2.635, 7.348, 6.074], [3.212, 8.276, 3.066], [0.059, 1.43, 3.8], [9.604, 3.796, 7.346], [4.791, 0.907, 3.13], [5.778, 5.912, 3.365], [4.896, 7.966, 9.893], [3.795, 6.261, 1.637], [1.739, 2.258, 0.631], [7.967, 10.483, 0.246], [10.612, 9.827, 1.705], [9.373, 2.149, 1.476], [4.639, 4.911, 6.284], [4.568, 1.785, 7.529]], "Sn": [[3.308, 8.85, 4.969], [8.223, 3.43, 8.788], [1.054, 6.058, 5.573], [5.799, 3.325, 6.76], [1.584, 9.075, 2.152], [6.702, 8.293, 8.165], [6.633, 1.623, 3.705], [9.582, 6.857, 2.839], [4.421, 9.79, 10.351], [7.511, 9.245, 1.77], [3.612, 6.115, 7.533], [0.456, 0.146, 5.375], [5.308, 3.901, 10.205], [3.34, 6.837, 10.57], [8.998, 3.854, 5.439], [3.557, 1.684, 1.614], [1.893, 5.472, 2.277]]}}, "structure_relaxed_by_dft": {"cubic_cell_side_angstrom": 10.806, "positions_angstrom": {"Ga": [[10.645, 0.97, 8.577], [1.837, 3.661, 10.28], [1.21, 2.895, 4.077], [0.744, 3.59, 7.36], [3.113, 1.505, 8.639], [7.976, 6.191, 0.053], [9.334, 3.812, 2.263], [4.883, 7.453, 2.686], [5.222, 0.141, 7.043], [5.938, 4.528, 2.193], [8.225, 1.468, 0.185], [8.367, 0.77, 6.38], [10.506, 5.964, 8.938], [3.674, 1.477, 4.653]], "In": [[0.324, 1.003, 1.7], [6.094, 6.314, 5.444], [9.736, 8.354, 6.583], [9.279, 9.077, 10.018], [7.27, 9.218, 4.815], [1.461, 9.028, 8.871]], "O": [[10.44, 7.227, 4.663], [7.212, 4.575, 5.898], [0.12, 10.434, 9.75], [10.148, 1.217, 6.807], [3.056, 10.497, 8.956], [1.508, 9.596, 4.303], [0.284, 3.911, 5.421], [4.171, 5.403, 9.389], [5.312, 2.42, 5.043], [9.125, 5.43, 1.386], [5.715, 10.038, 8.549], [7.603, 7.692, 6.294], [3.931, 10.56, 5.737], [7.945, 7.934, 3.349], [7.183, 3.218, 2.624], [5.622, 8.746, 1.54], [2.296, 0.134, 2.005], [0.706, 7.116, 2.166], [8.862, 5.198, 9.519], [5.293, 8.22, 4.523], [2.046, 4.899, 6.958], [7.642, 7.583, 9.654], [9.067, 4.936, 3.799], [2.903, 2.678, 3.309], [1.903, 5.328, 0.292], [1.367, 2.034, 8.275], [8.767, 7.842, 1.006], [2.287, 5.366, 4.157], [5.182, 7.378, 7.173], [7.027, 2.712, 10.384], [2.591, 8.707, 0.3], [3.514, 2.978, 9.667], [6.335, 4.26, 8.48], [8.498, 9.5, 8.019], [4.638, 3.457, 1.283], [4.706, 0.757, 0.238], [10.726, 7.658, 9.59], [7.434, 10.661, 3.165], [1.992, 1.633, 5.516], [0.482, 3.949, 2.569], [10.548, 6.468, 7.121], [0.695, 9.59, 6.961], [0.602, 4.348, 9.115], [9.352, 1.902, 9.528], [2.433, 7.194, 8.774], [6.664, 0.059, 5.888], [7.383, 2.096, 7.413], [8.292, 2.033, 4.869], [6.381, 5.309, 0.524], [9.266, 10.075, 5.344], [2.622, 7.348, 6.062], [3.199, 8.246, 3.068], [0.066, 1.414, 3.783], [9.586, 3.799, 7.344], [4.797, 0.894, 3.129], [5.785, 5.907, 3.374], [4.903, 7.959, 9.885], [3.808, 6.234, 1.637], [1.74, 2.243, 0.636], [7.936, 10.465, 0.234], [10.576, 9.794, 1.733], [9.358, 2.13, 1.48], [4.64, 4.921, 6.278], [4.556, 1.804, 7.504]], "Sn": [[3.311, 8.843, 4.962], [8.214, 3.422, 8.782], [1.048, 6.051, 5.561], [5.794, 3.334, 6.751], [1.573, 9.055, 2.158], [6.686, 8.306, 8.142], [6.637, 1.618, 3.704], [9.571, 6.838, 2.839], [4.415, 9.776, 10.367], [7.514, 9.233, 1.77], [3.604, 6.119, 7.521], [0.455, 0.15, 5.367], [5.303, 3.9, 10.194], [3.35, 6.821, 10.562], [8.989, 3.837, 5.439], [3.553, 1.675, 1.621], [1.896, 5.451, 2.268]]}}, "run_times": ["melt and quench on the learned potential PET-MAD-S 1.6 (with VASP's single points, to correct its pressure), 6 runs (101 atoms): 3,092 to 12,547 s each on 16 vCPUs (AMD EPYC, Intel Xeon).", "r²SCAN+rVV10 relaxation in VASP, 6 runs (101 atoms): 1,008 to 3,646 s each on 16 vCPUs (AMD EPYC, Intel Xeon).", "r²SCAN response to a field in VASP, 4 runs (101 atoms): 2,150 to 4,264 s each on 16 vCPUs (AMD EPYC).", "r²SCAN+rVV10 force constants in VASP, 4 runs (101 atoms): 1,771 to 2,055 s each on 16 vCPUs (AMD EPYC, Intel Xeon).", "r²SCAN+rVV10 elastic constants in VASP, 5 runs (101 atoms): 2,351 to 4,237 s each on 16 vCPUs (AMD EPYC, Intel Xeon).", "HSE06 levels in VASP, 4 runs (101 atoms): 262 to 417 s each on 16 vCPUs (AMD EPYC, Intel Xeon).", "r²SCAN optical spectrum in VASP, 4 runs (101 atoms): 1,159 to 2,018 s each on 16 vCPUs (AMD EPYC, Intel Xeon).", "r²SCAN+rVV10 elastic constants in VASP, with no result: 2,233 s on 16 vCPUs (AMD EPYC)."]}